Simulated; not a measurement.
{"material": "amorphous Ge₁₅Te₇₀Se₁₅", "family": "selector and phase-change alloys", "design": {"base": "Te", "second": "Ge", "second_percent": 15, "third": "Se", "third_percent": 15, "fourth": null, "fourth_percent": 0}, "nominal_atomic_percent": {"Ge": 15.0, "Se": 15.0, "Te": 70.0}, "method": "One cell of this glass, which learned potentials quenched from the melt and DFT then relaxed. One cell's values scatter about the glass's. The melts were cooled under a load, which was chosen to bring six trial glasses near their measured densities. So fast a quench leaves more disorder than a real glass has, and the composition may really crystallise or unmix. VASP then calculated the cells in r²SCAN+rVV10 at one k-point, without spin. A cell counts as relaxed if no force is over 0.15 eV/Å. A learned potential proposes how the ions follow a strain or a field, and directions in which it slides are pinned. That can leave one cell's modulus a fifth too high. The moduli are Voigt's averages, an upper bound. Neighbours are counted within 0.4 Å of the sum of their covalent radii but not across four-membered rings, and their means are over the atoms. The mean bond length averages each kind of bond's median. The formation energy is from the elements' crystals and molecules, whose runs had their own cutoff and k-meshes, with no correction. The electrons' responses are plain r²SCAN's. The spectrum is of independent electrons on a finer mesh, with the empty bands raised by HSE06's shift. Tauc's line is fitted where α is 100,000 to 400,000 per cm. The index is at 1550 nm, from that spectrum alone. The index leaves out the defects' absorption, below the Tauc gap or under 0.25 eV in r²SCAN. A nearly gapless cell's index can be a fifth from the others'.", "check_against_measurements": {"summary": "Against measurements on chalcogenide films and glasses, this method's mean error, and its root-mean-square error in a change, were: density 3% low and 4% (32 cases, and 1 with no value); Young's modulus 14% low and 20% (32 cases); index 7% high and 11% (18 cases); dielectric constant κ 4% high and 24% (8 cases, and 2 with no value); Tauc gap 22% low and 29% (27 cases). Over amorphous materials of all sorts, they were 1% high and 2% for 50 bond lengths, and 1% high and 13% for 53 coordination numbers. Between like materials the Tauc gap did no better than predicting no change. There were too few cases to judge dielectric constant κ. No formation energy or thermal conductivity was compared.", "properties": {"density": {"bar": "met", "least_change_taken_as_resolved": "10%"}, "Young's modulus": {"bar": "missed, with an error in a change of 20%, against a bar of 13% and 44% for predicting no change", "least_change_taken_as_resolved": "22%"}, "refractive index": {"bar": "missed, with an error in a change of 11%, against a bar of 3.5% and 22% for predicting no change", "least_change_taken_as_resolved": "13%"}, "mean bond length": {"bar": "missed, with an error in a change of 2.7% among films, against a bar of 2% and 22% for predicting no change", "least_change_taken_as_resolved": "4%"}, "mean coordination number": {"bar": "missed, with an error in a change of 13% (15% among films), against a bar of 10% and 69% for predicting no change", "least_change_taken_as_resolved": "17%"}}, "failed": {"Tauc gap, between like materials": "an error in a change of 29%, against a bar of 9% and 24% for predicting no change"}}, "atoms_in_the_cell": {"Ge": 15, "Se": 15, "Te": 70}, "density_g_per_cm3": 5.317, "youngs_modulus_gpa": 18.639, "mean_coordination": 2.44, "mean_bond_length_angstrom": 2.674, "formation_energy_ev_per_atom": 0.029, "bulk_modulus_gpa": 14.22, "shear_modulus_gpa": 7.272, "failures": [], "structure_from_the_learned_potential": {"cubic_cell_side_angstrom": 15.106, "positions_angstrom": {"Ge": [[6.409, 6.919, 9.231], [2.903, 3.618, 3.173], [6.036, 14.158, 4.72], [10.7, 9.078, 13.828], [1.492, 7.949, 0.847], [14.639, 6.749, 3.639], [6.666, 10.635, 4.794], [8.462, 9.71, 1.744], [15.101, 3.259, 10.171], [0.412, 8.67, 6.705], [4.328, 4.333, 14.652], [0.61, 10.289, 3.31], [9.902, 9.351, 5.743], [7.492, 1.941, 7.308], [7.932, 3.903, 10.367]], "Se": [[0.438, 5.934, 1.592], [7.931, 10.178, 6.753], [6.797, 14.726, 6.923], [2.585, 9.123, 2.613], [8.347, 5.599, 8.727], [1.203, 6.825, 5.391], [5.02, 5.813, 10.84], [7.494, 12.586, 3.733], [6.572, 9.042, 3.014], [9.622, 6.984, 5.935], [13.769, 8.897, 3.099], [7.171, 8.932, 10.164], [0.628, 3.412, 3.993], [2.839, 2.922, 0.919], [0.645, 10.839, 5.646]], "Te": [[7.795, 2.336, 13.741], [13.134, 14.583, 6.831], [3.039, 6.858, 14.106], [10.017, 12.81, 9.017], [4.773, 4.597, 6.635], [0.777, 0.267, 6.96], [13.077, 7.897, 7.321], [10.095, 1.916, 7.504], [11.307, 3.701, 0.987], [7.096, 5.394, 12.384], [3.495, 11.274, 14.209], [0.643, 14.557, 3.105], [12.877, 7.68, 10.638], [0.215, 12.233, 1.539], [14.46, 3.761, 13.999], [8.974, 14.979, 13.928], [13.479, 2.112, 11.972], [9.926, 0.775, 4.694], [11.95, 12.729, 3.432], [10.044, 4.006, 13.559], [2.396, 6.033, 9.015], [3.304, 2.549, 12.087], [12.308, 7.066, 13.369], [5.689, 7.885, 14.433], [11.85, 5.023, 10.237], [12.844, 4.907, 4.267], [13.611, 13.416, 13.456], [0.956, 9.481, 12.242], [10.182, 10.48, 11.7], [10.053, 2.355, 10.381], [4.326, 13.929, 8.834], [6.028, 5.077, 1.525], [9.096, 2.707, 2.309], [15.069, 1.52, 0.657], [2.709, 13.04, 10.979], [10.517, 13.215, 5.798], [8.868, 7.735, 0.081], [1.161, 3.011, 6.497], [5.32, 7.276, 6.897], [3.843, 1.738, 4.754], [10.431, 6.092, 3.693], [13.131, 0.239, 3.879], [3.589, 13.253, 4.803], [11.921, 10.418, 7.052], [4.646, 0.041, 12.369], [4.252, 10.72, 5.718], [13.558, 4.114, 8.25], [2.012, 1.65, 9.631], [4.062, 5.988, 3.192], [8.197, 14.441, 10.44], [8.561, 11.854, 0.196], [14.123, 11.232, 10.865], [6.071, 2.334, 9.453], [0.169, 14.972, 11.801], [12.684, 0.272, 0.127], [12.456, 13.848, 9.783], [10.564, 9.953, 3.282], [0.916, 11.915, 8.98], [4.585, 0.074, 0.081], [6.362, 12.406, 9.956], [1.892, 8.838, 8.895], [1.168, 5.237, 11.416], [5.322, 9.95, 12.586], [5.966, 1.015, 3.047], [14.84, 9.57, 14.769], [5.333, 12.591, 0.734], [9.797, 8.233, 10.185], [9.058, 15.061, 1.68], [11.379, 11.177, 0.169], [7.151, 3.797, 5.514]]}}, "structure_relaxed_by_dft": {"cubic_cell_side_angstrom": 15.182, "positions_angstrom": {"Ge": [[6.432, 7.135, 9.365], [3.137, 3.574, 3.158], [6.174, 14.239, 4.78], [10.883, 9.282, 13.894], [1.638, 7.906, 0.966], [14.8, 6.723, 3.74], [6.754, 10.695, 4.842], [8.474, 9.97, 1.675], [0.033, 3.332, 10.298], [0.391, 8.746, 6.733], [4.398, 4.358, 14.624], [0.656, 10.25, 3.343], [9.963, 9.377, 5.606], [7.503, 1.975, 7.342], [7.906, 4.091, 10.328]], "Se": [[0.612, 5.886, 1.732], [8.002, 10.081, 6.755], [6.673, 14.881, 7.026], [2.68, 9.083, 2.748], [8.264, 5.755, 8.661], [1.27, 6.887, 5.504], [5.091, 5.973, 10.989], [7.735, 12.666, 3.963], [6.63, 9.191, 2.974], [9.637, 7.017, 5.699], [13.882, 8.835, 3.132], [7.363, 9.054, 10.343], [0.837, 3.515, 3.981], [3.017, 2.911, 0.87], [0.648, 10.898, 5.647]], "Te": [[8.015, 2.399, 13.723], [13.462, 14.765, 6.685], [3.11, 6.856, 14.206], [9.554, 13.035, 8.984], [4.691, 4.726, 6.88], [0.999, 0.471, 6.833], [13.12, 7.971, 7.308], [10.131, 1.973, 7.469], [11.469, 3.608, 0.967], [7.236, 5.511, 12.426], [3.359, 11.234, 14.2], [0.747, 14.591, 3.042], [13.022, 7.82, 10.767], [0.248, 12.175, 1.56], [14.491, 3.78, 14.15], [9.107, 15.106, 14.046], [13.544, 2.176, 12.074], [9.97, 0.689, 4.781], [12.052, 12.788, 3.389], [10.275, 4.01, 13.573], [2.413, 6.237, 9.223], [3.541, 2.294, 12.202], [12.39, 7.183, 13.453], [5.748, 7.925, 14.492], [11.837, 5.028, 10.186], [12.962, 4.961, 4.395], [13.792, 13.374, 13.574], [1.137, 10.019, 12.771], [10.269, 10.567, 11.706], [10.075, 2.626, 10.358], [3.864, 13.933, 8.964], [6.221, 5.082, 1.288], [9.21, 2.723, 2.241], [0.051, 1.533, 0.634], [2.167, 12.831, 10.96], [10.796, 13.343, 5.827], [8.939, 7.995, 0.011], [1.203, 3.204, 6.501], [5.154, 7.403, 7.101], [3.885, 1.584, 4.652], [10.638, 6.106, 3.544], [13.373, 0.204, 3.884], [3.749, 13.26, 4.664], [11.829, 10.382, 7.152], [4.423, 14.817, 12.536], [4.41, 10.882, 5.893], [13.666, 4.128, 8.321], [2.099, 1.755, 9.735], [4.466, 5.847, 3.23], [7.575, 13.566, 11.044], [8.364, 12.114, 0.137], [13.27, 11.4, 10.434], [6.23, 2.233, 9.593], [0.122, 15.049, 11.803], [12.851, 0.237, 0.068], [12.0, 13.888, 9.813], [10.655, 10.095, 3.157], [0.346, 12.034, 8.877], [4.862, 15.098, 0.182], [5.834, 12.057, 9.554], [1.632, 8.955, 9.028], [1.124, 5.35, 11.553], [5.29, 9.98, 12.634], [6.138, 0.986, 3.05], [14.942, 9.481, 15.091], [5.548, 12.522, 0.818], [10.052, 8.232, 10.241], [9.161, 15.138, 1.729], [11.58, 11.303, 0.157], [6.941, 3.82, 5.565]]}}, "run_times": ["melt and quench on a learned NEP in LAMMPS, and an anneal on PET-MAD-S 1.6, 6 runs (100 atoms): 875 to 1,380 s each on 4 vCPUs (AMD EPYC).", "r²SCAN+rVV10 relaxation in VASP, 6 runs (100 atoms): 1,279 to 3,610 s each on 16 vCPUs (AMD EPYC, Intel Xeon).", "a step, with no result, 4 runs: 186 to 21,970 s each on 16 vCPUs (AMD EPYC, Intel Xeon).", "r²SCAN+rVV10 elastic constants in VASP, 6 runs (100 atoms): 1,007 to 2,014 s each on 16 vCPUs (AMD EPYC).", "HSE06 levels in VASP, 4 runs (100 atoms): 196 to 589 s each on 16 vCPUs (AMD EPYC, Intel Xeon).", "r²SCAN optical spectrum in VASP, 4 runs (100 atoms): 750 to 874 s each on 16 vCPUs (AMD EPYC)."]}